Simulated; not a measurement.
{"material": "amorphous SiO₂/largely crystalline HfO₂ with an oxide layer of 75% Ca and 25% Sn", "family": "dipole layers between amorphous silica and largely crystalline hafnia", "design": {"dopant": "Sn", "codopant": "Ca", "share": 75}, "added_cations_1e14_per_cm2": {"Ca": 5.44, "Sn": 1.81}, "method": "Learned potentials made this structure. NEP89 quenched the two films, and PET-MAD relaxed them, and then, with every mass set to 25 u, melted the middle of the stack at 5000 K, held it at 3200 K for 4.5 ps, cooled it to 1400 K in 9 ps and then to 100 K, and relaxed it. r²SCAN at 500 eV (PAW, Γ point, dipole correction) then relaxed it for up to 12 steps, towards 0.12 eV/Å. Atoms tagged 0 stayed where the potentials put them, and those tagged 2 moved as one body. The undoped stacks' and crystalline oxides' values were calculated beforehand in the DFT code, with the same PAW files. A threshold shift is the vacuum step of a blank, which is the same stack with a layer of HfO₂, less this stack's.", "check_against_measurements": "This method missed its check: for six elements, differences between mean shifts were 0.32 V off, where 0.25 was allowed and predicting no change gives 0.44. That supports a large change's direction, and not its size. The other quantities are unchecked. No measured shift was compared for Ca. No measured shift was compared for Sn.", "limits": "There is no silicon channel, gate metal or fixed charge, and the layer was put at the interface by hand. The potentials have no explicit long-range electrostatics. PET-MAD's energies favour large dipoles more than r²SCAN's do, so it probably exaggerates differences between layers. The slab's free faces can set its gap. The melt's height is fixed by an assumed volume for each oxide, which the added thickness mostly repeats.", "note": "This is one small glass. Its step scatters from glass to glass by 0.6 to 1.2 V, depending on the layer, so only the mean of many is a prediction. A state's shares are as the DFT code divides it among the atoms, and another division would give other shares.", "zero_of_the_shifts": "The blank only adds HfO₂ to HfO₂, which should shift nothing, yet its vacuum step lies 0.26 ± 0.05 V from that of the stack with no layer, for an unknown cause. So the zero of these shifts is unsure by about that much, and those from the blank were mostly more negative than the measured ones.", "threshold_shift_of_all_cells_V": {"mean": -0.666, "standard_error": 0.08, "cells": 123, "mean_from_the_stack_with_no_layer": -0.394}, "r2SCAN": {"vacuum_step_hafnia_less_silica_eV": -1.484, "slab_gap_eV": 3.346, "highest_filled_state_shares": {"O": 0.94, "Si": 0.01, "Hf": 0.0, "Ca": 0.03, "Sn": 0.02}, "lowest_empty_state_shares": {"O": 0.57, "Si": 0.02, "Hf": 0.08, "Ca": 0.05, "Sn": 0.27}, "threshold_shift_V": 0.75, "largest_force_left_eV_per_angstrom": 0.965, "dopants": {"Ca": {"effective_coordination_number": 4.55, "oxygen_bond_angstrom": 2.331, "share_of_its_oxygens_on_Si": 0.57, "share_of_its_oxygens_on_Hf": 0.43}, "Sn": {"effective_coordination_number": 4.62, "oxygen_bond_angstrom": 2.033, "share_of_its_oxygens_on_Si": 0.22, "share_of_its_oxygens_on_Hf": 0.44}}, "Si_O_Si_bridges": 43, "oxygens_on_one_Si": 10, "O_O_bonds": 0}, "structure_from_the_learned_potentials": {"cell_angstrom": [10.5, 10.5, 29.0], "elements": "O O Si O O O O O O O Si O O O Si Si O O Si Si O O Si Si O O Si O Si Si O Si Si Si Si Si O Si Si O Si O Si O O O O O Si O O O O O O Si O O O O O O O Si O O Si O O O O O O Hf Hf Hf O O O Hf O O O O O Hf O O O Hf Hf Hf O O O Hf O O O O O Hf O O O O O O O Hf O O O O Hf O Hf O O Hf Hf O O O Hf O O O O O Hf O Hf Hf Hf Hf O Hf O O O Hf O Hf O Ca O Ca Ca O O Sn Ca O O Sn O Ca O O Ca O", "tags": "101000101101001011110110100000111000111111111010111100001000001000010111221122212111221111121222212112122121221211111212211122222221111211122221111111111111111111", "positions_angstrom": [[8.426, 8.823, 10.169], [10.096, 2.97, 6.232], [1.137, 9.704, 11.39], [10.276, 7.886, 8.355], [8.275, 9.634, 7.712], [0.673, 5.413, 7.474], [7.247, 2.658, 9.678], [6.567, 9.819, 5.567], [1.242, 6.355, 9.933], [3.999, 0.896, 13.624], [7.968, 6.648, 6.581], [6.191, 8.595, 14.483], [10.433, 0.871, 7.777], [6.603, 4.826, 8.573], [6.303, 7.852, 13.095], [10.237, 1.318, 6.222], [4.085, 4.533, 13.563], [9.44, 2.359, 13.359], [9.773, 1.307, 12.208], [2.111, 5.366, 10.917], [8.426, 7.992, 5.725], [3.742, 2.409, 11.411], [4.732, 5.31, 12.324], [3.906, 7.888, 8.131], [3.504, 6.056, 11.515], [9.047, 0.356, 5.598], [1.273, 0.52, 8.608], [5.052, 3.951, 6.752], [8.095, 9.594, 6.099], [8.754, 8.41, 8.664], [5.599, 4.582, 11.116], [4.157, 9.169, 11.086], [3.175, 2.67, 9.924], [2.573, 0.771, 6.068], [4.541, 2.48, 7.202], [5.128, 10.182, 6.232], [2.627, 9.161, 11.74], [9.463, 5.452, 16.137], [8.864, 8.998, 11.701], [7.914, 8.023, 12.609], [6.723, 4.193, 10.06], [5.174, 8.344, 12.034], [4.776, 1.398, 12.245], [2.61, 4.181, 9.913], [1.198, 4.882, 12.153], [2.347, 10.496, 7.504], [8.716, 0.023, 12.261], [4.578, 6.407, 7.982], [8.801, 3.115, 9.908], [8.324, 4.267, 16.172], [8.272, 4.502, 10.739], [9.68, 2.118, 10.779], [7.896, 7.128, 8.15], [5.435, 1.147, 6.914], [3.135, 2.264, 6.406], [9.962, 4.317, 7.194], [0.749, 0.597, 12.146], [4.354, 2.448, 8.809], [2.32, 7.533, 7.892], [6.473, 6.124, 6.224], [8.878, 5.3, 6.471], [1.109, 0.936, 5.387], [4.102, 8.521, 9.612], [0.96, 6.769, 8.368], [9.624, 3.639, 8.641], [4.681, 8.892, 7.118], [5.628, 5.337, 7.375], [1.921, 1.762, 9.414], [3.78, 10.468, 5.308], [10.454, 8.632, 11.833], [1.718, 2.284, 14.93], [0.983, 9.922, 9.775], [5.78, 5.619, 21.681], [7.034, 2.117, 23.262], [8.406, 3.727, 18.225], [5.876, 2.095, 19.529], [8.503, 5.621, 21.868], [5.78, 2.118, 21.68], [5.742, 0.368, 23.637], [3.693, 7.392, 17.947], [5.741, 7.374, 23.637], [1.924, 0.407, 19.952], [7.126, 0.408, 19.723], [2.367, 5.956, 18.633], [0.488, 3.87, 23.629], [9.619, 7.369, 22.155], [2.239, 8.795, 18.412], [0.726, 9.613, 14.987], [7.062, 3.778, 19.767], [3.314, 0.226, 18.321], [8.521, 0.44, 18.162], [7.036, 9.116, 23.262], [8.912, 6.998, 16.322], [3.255, 2.12, 21.877], [5.783, 9.114, 21.679], [9.617, 3.869, 22.154], [0.488, 0.369, 23.63], [7.249, 7.53, 19.893], [8.504, 9.118, 21.869], [4.62, 3.986, 20.053], [9.054, 0.612, 16.064], [4.367, 7.372, 22.167], [5.558, 2.892, 15.479], [8.184, 7.367, 23.685], [2.929, 3.869, 23.689], [4.688, 7.354, 19.959], [5.741, 3.872, 23.638], [3.235, 3.986, 16.322], [8.182, 3.869, 23.681], [1.779, 9.118, 23.262], [1.805, 3.633, 19.369], [0.487, 7.369, 23.63], [4.729, 9.188, 18.006], [7.407, 9.137, 17.876], [6.146, 5.684, 19.638], [9.9, 9.228, 18.027], [0.664, 1.979, 19.506], [0.53, 5.613, 21.673], [4.217, 2.149, 18.285], [1.781, 5.617, 23.261], [7.036, 5.619, 23.262], [10.18, 7.296, 19.812], [4.624, 0.311, 20.03], [3.542, 0.398, 16.283], [9.618, 0.37, 22.156], [3.252, 9.122, 21.876], [2.928, 0.37, 23.692], [3.253, 5.621, 21.875], [0.527, 2.117, 21.675], [8.184, 0.368, 23.684], [4.368, 0.37, 22.168], [9.806, 0.359, 19.98], [8.597, 7.573, 18.323], [0.694, 9.28, 19.557], [6.028, 9.169, 19.56], [4.369, 3.872, 22.165], [1.419, 1.069, 17.694], [3.478, 4.103, 18.305], [4.96, 5.582, 17.952], [0.529, 9.114, 21.675], [8.5, 2.118, 21.868], [1.781, 2.119, 23.261], [2.927, 7.369, 23.69], [0.63, 5.395, 19.468], [10.229, 5.184, 17.631], [9.086, 8.953, 15.156], [7.183, 2.085, 17.868], [5.162, 5.205, 15.535], [9.613, 4.59, 12.743], [10.331, 5.333, 14.798], [5.918, 6.233, 13.114], [3.775, 2.125, 15.29], [7.395, 2.063, 14.605], [7.746, 5.705, 18.354], [4.742, 0.156, 11.132], [0.654, 0.844, 15.832], [3.764, 7.206, 16.021], [1.94, 4.576, 14.402], [6.207, 1.937, 12.651], [9.718, 2.171, 18.12], [3.934, 9.204, 14.849], [9.808, 3.896, 19.995]]}, "structure_after_r2SCAN": {"cell_angstrom": [10.5, 10.5, 29.0], "elements": "O O Si O O O O O O O Si O O O Si Si O O Si Si O O Si Si O O Si O Si Si O Si Si Si Si Si O Si Si O Si O Si O O O O O Si O O O O O O Si O O O O O O O Si O O Si O O O O O O Hf Hf Hf O O O Hf O O O O O Hf O O O Hf Hf Hf O O O Hf O O O O O Hf O O O O O O O Hf O O O O Hf O Hf O O Hf Hf O O O Hf O O O O O Hf O Hf Hf Hf Hf O Hf O O O Hf O Hf O Ca O Ca Ca O O Sn Ca O O Sn O Ca O O Ca O", "tags": "101000101101001011110110100000111000111111111010111100001000001000010111221122212111221111121222212112122121221211111212211122222221111211122221111111111111111111", "positions_angstrom": [[8.347, 8.719, 10.158], [10.096, 2.97, 6.232], [1.127, 9.614, 11.322], [10.276, 7.886, 8.355], [8.275, 9.634, 7.712], [0.673, 5.413, 7.474], [7.273, 2.625, 9.644], [6.567, 9.819, 5.567], [1.207, 6.386, 9.923], [3.939, 0.81, 13.397], [7.968, 6.648, 6.581], [6.135, 8.458, 14.446], [10.433, 0.871, 7.777], [6.603, 4.826, 8.573], [6.272, 7.806, 13.009], [10.237, 1.318, 6.222], [3.997, 4.607, 13.403], [9.45, 1.972, 13.564], [9.753, 1.144, 12.204], [2.115, 5.406, 10.852], [8.426, 7.992, 5.725], [3.662, 2.44, 11.358], [4.697, 5.322, 12.17], [3.906, 7.888, 8.131], [3.52, 6.133, 11.358], [9.047, 0.356, 5.598], [1.273, 0.52, 8.608], [5.052, 3.951, 6.752], [8.095, 9.594, 6.099], [8.754, 8.41, 8.664], [5.524, 4.499, 11.015], [4.134, 9.181, 11.035], [3.134, 2.703, 9.868], [2.573, 0.771, 6.068], [4.541, 2.48, 7.202], [5.128, 10.182, 6.232], [2.618, 9.105, 11.694], [8.968, 5.365, 15.706], [8.865, 8.898, 11.654], [7.895, 8.0, 12.609], [6.714, 4.152, 10.032], [5.186, 8.454, 12.013], [4.719, 1.382, 12.072], [2.574, 4.214, 9.838], [1.251, 4.977, 12.127], [2.347, 10.496, 7.504], [8.647, -0.044, 12.054], [4.578, 6.407, 7.982], [8.799, 3.132, 9.918], [7.818, 4.176, 15.607], [8.232, 4.503, 10.736], [9.664, 2.294, 10.99], [7.896, 7.128, 8.15], [5.435, 1.147, 6.914], [3.135, 2.264, 6.406], [9.962, 4.317, 7.194], [0.737, 0.528, 12.021], [4.354, 2.448, 8.809], [2.32, 7.533, 7.892], [6.473, 6.124, 6.224], [8.878, 5.3, 6.471], [1.109, 0.936, 5.387], [4.113, 8.482, 9.602], [0.96, 6.769, 8.368], [9.624, 3.639, 8.641], [4.681, 8.892, 7.118], [5.628, 5.337, 7.375], [1.877, 1.786, 9.394], [3.78, 10.468, 5.308], [10.448, 8.539, 11.731], [1.333, 2.311, 14.428], [1.004, 9.874, 9.717], [5.114, 5.527, 21.159], [6.369, 2.025, 22.741], [7.786, 3.677, 17.796], [5.234, 2.011, 19.022], [7.837, 5.53, 21.346], [5.115, 2.026, 21.158], [5.077, 0.277, 23.115], [3.01, 7.292, 17.422], [5.075, 7.282, 23.115], [1.251, 0.308, 19.411], [6.446, 0.31, 19.213], [1.678, 5.88, 18.097], [-0.178, 3.778, 23.107], [8.953, 7.278, 21.634], [1.59, 8.706, 17.903], [0.008, 9.756, 14.485], [6.424, 3.726, 19.3], [2.643, 0.142, 17.78], [7.889, 0.36, 17.686], [6.371, 9.024, 22.741], [8.369, 6.876, 15.866], [2.589, 2.029, 21.355], [5.117, 9.023, 21.157], [8.952, 3.778, 21.633], [-0.177, 0.277, 23.108], [6.587, 7.406, 19.396], [7.839, 9.027, 21.347], [3.981, 3.924, 19.547], [8.35, 0.584, 15.695], [3.701, 7.28, 21.645], [5.079, 2.763, 15.238], [7.518, 7.276, 23.164], [2.264, 3.778, 23.167], [4.0, 7.294, 19.426], [5.076, 3.78, 23.116], [2.778, 3.985, 15.882], [7.516, 3.778, 23.159], [1.114, 9.027, 22.74], [1.153, 3.563, 18.914], [-0.178, 7.278, 23.108], [4.097, 9.057, 17.381], [6.767, 9.027, 17.394], [5.473, 5.601, 19.134], [9.239, 9.114, 17.508], [0.034, 1.89, 18.974], [-0.135, 5.522, 21.151], [3.552, 2.078, 17.848], [1.115, 5.526, 22.739], [6.37, 5.528, 22.74], [9.505, 7.206, 19.316], [3.958, 0.17, 19.486], [3.02, 0.392, 15.841], [8.952, 0.279, 21.635], [2.587, 9.03, 21.355], [2.263, 0.278, 23.17], [2.587, 5.529, 21.353], [-0.138, 2.026, 21.153], [7.518, 0.276, 23.162], [3.703, 0.279, 21.646], [9.16, 0.277, 19.456], [7.931, 7.449, 17.835], [0.029, 9.182, 19.031], [5.358, 9.068, 19.02], [3.703, 3.78, 21.644], [0.777, 1.058, 17.139], [2.821, 4.024, 17.842], [4.277, 5.531, 17.486], [-0.136, 9.023, 21.153], [7.835, 2.027, 21.346], [1.116, 2.027, 22.739], [2.261, 7.278, 23.168], [0.009, 5.306, 19.029], [9.539, 5.08, 17.259], [8.51, 8.941, 14.929], [6.564, 2.046, 17.418], [5.112, 4.959, 15.35], [9.785, 4.193, 12.666], [10.086, 5.277, 14.569], [5.909, 6.213, 12.906], [3.268, 2.14, 14.858], [7.011, 2.069, 14.483], [6.956, 5.615, 17.707], [4.662, 0.186, 10.921], [-0.0, 1.029, 15.201], [3.071, 7.085, 15.473], [1.97, 5.473, 14.333], [6.156, 1.935, 12.435], [9.079, 2.122, 17.626], [3.968, 9.21, 14.775], [9.137, 3.828, 19.507]]}, "run_times": ["melt and quench of 2 cells with the learned potential PET-MAD, 64 runs (162 atoms): 1,901 to 6,134 s each on 4 vCPUs (AMD EPYC, Intel Xeon).", "r²SCAN relaxation, 128 runs (162 atoms): 123 to 1,045 s each on 16 vCPUs (AMD EPYC, Intel Xeon).", "HSE06 single point, 4 runs (162 atoms): 644 to 1,051 s each on 16 vCPUs (Intel Xeon)."]}